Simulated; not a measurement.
{"formula": "Zn2GeSiN4", "space_group": "I-4", "property": "point defect", "of": {"defect": "Ni on Zn's site", "site": ["Zn", "2c", 0, 0.5, 0.25]}, "method": {"name": "r²SCAN supercell at one k-point, searched from several starting structures in PBEsol, relaxed in VASP, given its energies by single points in our DFT code, corrected for its size, and set against HSE06's band edges", "program": "VASP 6.6.1 for the supercells' structures, with our DFT code for their energies, our DFT code for the band edges and the permittivity, and pydefect 0.10.1 for the correction", "known_error": "Twenty-nine levels of Ti to Cu, nearly all in tetrahedral semiconductors, were 0.2 eV from measured ones on average, but both in gaps of over 3.5 eV were 0.8 too high; formation energies were 0.5 eV off for Schottky and Frenkel pairs, nearly all in halides, and a like calculation of neutral oxygen vacancies was 0.8 eV off. All those tests but the oxygen vacancies' had VASP's energies for the supercells, and not our DFT code's. The cells weren't relaxed again in our DFT code, which would usually change the energies only slightly. A capture's relaxation and emission peak are more sensitive to that."}, "notes": ["Where Ni has a partly filled d or f shell, its levels are less sure, since r²SCAN misplaces such a shell.", "The remaining notes are on the crystal's structure and ground state.", "The gap in r²SCAN is typically 20 to 30% too narrow, by our tests."], "caution": "Some of these results are doubtful; see the notes after them.", "values": {"host_band_gap_eV": 4.0, "stable_charges": [1, 0, -1], "transition_levels": [{"charges": "+1/0", "above_valence_band_eV": 1.14, "below_conduction_band_eV": 2.86}, {"charges": "0/-1", "above_valence_band_eV": 3.34, "below_conduction_band_eV": 0.66}], "formation_energy_with_fermi_level_at_valence_band_top_eV": {"+2": 2.05, "+1": 1.42, "0": 2.56, "-1": 5.91, "-2": 10.69}, "formation_energy_with_fermi_level_in_mid_gap_eV": 2.56, "growth_for_these_energies": {"chemical_potentials_from_elements_at_0_K_eV": {"Ni": -1.1, "Zn": 0.0}, "in_equilibrium_with": ["the phases into which the crystal would decompose, in its place", "elemental Ge", "elemental Zn", "solid ZnGeN₂ from the Materials Project", "solid Ni₃Zn₂₂ from the Materials Project"]}, "unpaired_electrons": {"+1": 3, "0": 2, "-1": 1}, "capture_of_a_carrier": {"charge_before": 1, "captures": "electron", "zero_phonon_line_eV": 2.86, "relaxation_energy_eV": 0.42, "mean_phonon_energy_meV": 75, "huang_rhys_factor": null, "classical_barrier_to_nonradiative_capture_eV": null, "emission_peak_if_radiative_eV": 2.44, "emission_width_at_300_K_eV": 0.44}}, "structure": {"cell": {"a": 4.496, "c": 8.515}, "sites": [["Zn", "2a", 0, 0, 0], ["Zn", "2c", 0, 0.5, 0.25], ["Ge", "2b", 0, 0, 0.5], ["Si", "2d", 0, 0.5, 0.75], ["N", "8g", 0.2059, 0.2607, 0.6299]], "relaxed_in": "r²SCAN", "starting_structure": "a calculated one from the Open Quantum Materials Database"}, "ground_state": {"method": "r²SCAN", "program": "our DFT code", "energy_above_hull_meV_per_atom": 9, "magnetic_order": "none"}, "notes_on_the_results": {"notes": ["Charges from +2 to −2 were calculated, in a supercell of 80 atoms whose images lie 9.6 Å apart. There, at one mean-value k-point, away from Γ, VASP relaxed 23 defect structures with PBEsol, and then, with r²SCAN, the best at each charge that the defect held. A relaxation stops, often at its first step in the second functional, once it is predicted to gain under 4 meV more in the first or 8 meV in the second, and that gain is counted. One that runs out of steps may have up to 50 meV left. The size correction (after Kumagai and Oba) uses a static permittivity of 9.5 to 9.8 by axis. Of two sites it is on the one that is lowest at a charge of 0, by 0.36 eV in PBEsol. Its other charges were started only there, and on another site its levels may differ.", "Aligned by the mean electrostatic potential, HSE06's valence-band top lies 0.70 eV below r²SCAN's, and its conduction-band bottom 0.25 eV above r²SCAN's, whose gap is 3.05 eV with the supercell's settings. Unless it is said below, a deep level stays put while those edges move, so its depth changes by that edge's shift.", "The formation energies and levels are from single points in our DFT code with r²SCAN, at the same k-point, on the structures that VASP relaxed: the perfect cell's and the defect's at charges of +2, +1, 0, −1 and −2. The elements' energies are our DFT code's too, as the chemical potentials are. The structures, the spins, the orbitals that decide which states count and the relaxation that follows a capture are VASP's. So are r²SCAN's own gap and band edges above.", "At a charge of 0, with two unpaired electrons and 84% of the atoms' spin on one Ni, it has 4 N at 2.01 to 2.04 Å, where Zn had 4 N at 2.04 Å. At a charge of −1, with one unpaired electron and 91% of the atoms' spin on one Ni, it has 4 N at 2.06 Å, where Zn had 4 N at 2.04 Å. At a charge of +1, with three unpaired electrons and 66% of the atoms' spin on one Ni, it has 4 N at 1.97 Å, where Zn had 4 N at 2.04 Å.", "By these energies the crystal can't form from N₂ at 1000 K and 1 bar (−1.03 eV for N), so, of the growths that its competing phases allow, the one that needs the least of that gas is taken, whether or not it is the best. These energies put the crystal 9 meV per atom above its competing phases of other formulas, which is within the functional's error, so it is taken as level with them, which narrows the chemical potentials' range or fixes them.", "At a charge of +1 the defect can capture an electron from the conduction-band bottom, which frees 2.86 eV. The atoms then move, by 1.3 amu^½ Å in mass-weighted distance, and give 0.42 eV to phonons, so the emission peaks at 2.44 eV. Of that relaxation, 0.17 eV is the correction for the cell's size, mostly for the ions' polarisation beyond it. The motion and its forces are only those within the cell. By the forces that set off that motion, the phonons' mean energy is 75 meV. That makes the band 0.42 eV wide at half its height in the cold, and 0.44 eV at 300 K. The classical barrier to capture and the Huang–Rhys factor are too sensitive to the small forces that were left on the initial structure to be given. Any error in HSE06's gap passes into these energies. Stiff modes rule the phonons' mean energy, so a Huang–Rhys factor made from it would be a lower bound. This isn't the light of a transition within Ni's own d or f shells, which wasn't calculated. In our tests in GaN, this method's emission peaks were 0.15 to 0.9 eV too low.", "At a charge of +2, where it isn't stable, the last carriers may be the band's own, which only so small a cell holds near the defect. An electron that might trap itself beside it wasn't sought. Only the nearest neighbours are listed, so longer bonds may be left out. HSE06 often makes so wide a gap too narrow, by a few tenths of an eV or, in the widest, by over 2 eV, so levels may lie further from one edge or both than is given, and one just inside the true gap may be missed. The edges' error also passes into the formation energies of charged states, and of those with a shallow or localised carrier.", "Another form of this crystal is 4 meV per atom lower, so this one may be unstable to a distortion that this supercell can't hold."]}, "run_times": {"this_property": ["Our DFT code, r²SCAN single point, 7 runs: from 5 s (8 atoms, 5×5×5 k-mesh) to 97 s (80 atoms, 1 k-point, spin-polarised, charged cell) on 4 vCPUs, summing to 6.2 min.", "Our DFT code, HSE06 single point with band energies (8 atoms, 75 k-points, bands at 3 k-points): 25 s on 16 vCPUs (AMD EPYC).", "Our DFT code, r²SCAN single point with band energies (8 atoms, 245 k-points, bands at 4 k-points): 7 s on 4 vCPUs (AMD EPYC).", "Our DFT code, r²SCAN DFPT Γ-point phonons, permittivity and Born charges with their ground state (8 atoms, 5×5×5 k-mesh, further k-points of its own for the field's response): 21 s on 16 vCPUs (Intel Xeon).", "pydefect, finite-size charge corrections, 23 runs: 2 to 3 s each on 4 vCPUs, summing to 57 s.", "Its runs, timed or not, include those on the perfect crystal, and any on an element, but not those behind its hull of competing phases."]}}